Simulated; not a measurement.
{"formula": "Sr3SbBO3", "space_group": "P6_3/mmc", "property": "point defect", "of": {"defect": "N on O's site"}, "method": {"name": "DD-RSH-CAM supercell at one k-point, with the atoms held where r²SCAN left them after a search in PBEsol, and corrected for its size", "program": "Our DFT code for the hybrid's energies, with VASP 6.6.1 for the search and the defect's orbitals, our DFT code for the band gap and the permittivities, and pydefect 0.10.1 for the correction", "known_error": "Four deep acceptors' levels were 0.4 to 1.2 eV deeper than measured. Those checks against measurement, and any on this hybrid's levels in the notes, took its energies from VASP, and weren't repeated with our DFT code's, which are used here."}, "notes": ["Charges from +1 to −1 were calculated, in a supercell of 64 atoms whose images lie 10.7 Å apart. There, at one mean-value k-point, away from Γ, VASP relaxed eight defect structures with PBEsol, and then, with r²SCAN, the best at each charge that the defect held. A relaxation stops, often at its first step in the second functional, once it is predicted to gain under 4 meV more in the first or 8 meV in the second, and that gain is counted. One that runs out of steps may have up to 50 meV left. The size correction (after Kumagai and Oba) uses a static permittivity of 10.4 to 11.3 by axis.", "Only the nearest neighbours are listed, so longer bonds may be left out.", "In our tests on nine oxides of Zn, Cd or main-group metals, DD-RSH-CAM's gap was always wider than the measured one, by 0.7 eV on average. So this gap may be too wide, and levels may lie nearer one edge or both than is given.", "The remaining notes are on the crystal's structure and ground state.", "The gap in r²SCAN is typically 20 to 30% too narrow, by our tests.", "With spin–orbit coupling a gap in r²SCAN is usually too narrow, so it needn't be nearer the real one than the gap without."], "caution": "Some of these results are doubtful; see the notes after them.", "structure": {"cell": {"a": 5.344, "c": 13.673}, "sites": [["Sr", "2b", 0, 0, 0.25], ["Sr", "4f", "1/3", "2/3", 0.6112], ["Sb", "2a", 0, 0, 0], ["B", "2c", "1/3", "2/3", 0.25], ["O", "6h", 0.4829, 0.9658, 0.25]], "relaxed_in": "r²SCAN", "starting_structure": "a calculated one, made by putting other elements into a structure from the Materials Project or the Crystallography Open Database and relaxing it with the learned potential PET-OMat"}, "values": {"host_band_gap_eV": 3.51, "stable_charges": [0, -1], "further_charges_may_be_stable": true, "transition_levels": [{"charges": "0/-1", "above_valence_band_eV": 0.87, "below_conduction_band_eV": 2.64}]}, "ground_state": {"method": "r²SCAN", "program": "our DFT code", "energy_above_hull_meV_per_atom": 0, "magnetic_order": "none"}, "notes_on_the_results": {"notes": ["VASP then ran DD-RSH-CAM on two of the defect's structures and on the perfect cell, with the atoms held. Those are the states that were stable in r²SCAN or might become so, and the hybrid hasn't tested any other charge. The valence-band top is the perfect cell's highest level, moved by r²SCAN's step from its k-point to the true top, and the gap of 3.5 eV is DD-RSH-CAM's by our DFT code. These values leave out spin–orbit coupling, which narrows the ground state's gap by 0.15 eV. DD-RSH-CAM's share of exact exchange falls from 100% at short range to 21% at long range, which is the inverse of the crystal's electronic permittivity, and is half way between at 0.4 Å. Our DFT code then ran each of VASP's DD-RSH-CAM supercells again, with its own PAW files, starting from VASP's spins, and sought no other spin. The hybrid's energies and forces, the potentials for its size corrections and the perfect cell's levels are all our DFT code's. VASP's runs give only the shapes and heights of the defect's orbitals, which decide whether a state counts, and the atoms' shares of the spin.", "As the Fermi level rises through the gap, the defect's charge goes from 0 to −1. (0/−1) lies 0.87 eV above the valence-band top and 2.64 eV below the conduction-band bottom. No positive state was found to be stable in the gap (but no starting structure put a second hole into the first one's distortion).", "Counting from the valence-band top, the study from r²SCAN's energies, in HSE06's gap of 2.9 eV, has (0/−1) at 0.93 eV. That puts (0/−1) 2.00 eV below HSE06's conduction-band bottom. That study's energy at a charge of 0 isn't plain r²SCAN's, whose self-interaction tends to spread a carrier. The trapped hole's energy is taken from its orbital, as calculated in the same structure without that carrier. That study's figures are by VASP.", "At a charge of −1, it has 1 B at 1.40 Å, where O had 1 B at 1.38 Å. At a charge of 0, with one unpaired electron and 77% of the atoms' spin on one N, it has 1 B at 1.42 Å, where O had 1 B at 1.38 Å.", "At a charge of 0, DD-RSH-CAM leaves a force of 1.3 eV/Å, net of any in the perfect cell, on an atom, so that state might gain up to some tenths of an eV by relaxing. With self-interaction taken out, the study in r²SCAN traps a hole 0.93 eV from the valence-band top, at a charge of 0. Methods can differ by half an eV or more on such a carrier, even on one structure."]}, "run_times": {"this_property": ["Our DFT code, r²SCAN DFPT permittivity and Born charges with their ground state (16 atoms, 50 k-points, further k-points of its own for the field's response): 62 s on 4 vCPUs (AMD EPYC).", "Our DFT code, RPA@r²SCAN dielectric matrix at one q-point with its ground state (16 atoms, 4 k-points, 1,411 empty bands, 150 eV screening cutoff): 35 s on 16 vCPUs (AMD EPYC).", "Our DFT code, DD-RSH-CAM single point (16 atoms, 50 k-points): 54 s on 16 vCPUs (AMD EPYC).", "Our DFT code, DD-RSH-CAM's screened stand-in single point with band energies (16 atoms, 50 k-points, bands at 3 k-points): 80 s on 16 vCPUs (Intel Xeon).", "Our DFT code, r²SCAN single point (16 atoms, 50 k-points): 6 s on 4 vCPUs (AMD EPYC 9R45).", "Our DFT code, HSE06 single point with band energies (16 atoms, 50 k-points, bands at 3 k-points): 56 s on 16 vCPUs (AMD EPYC).", "Our DFT code, r²SCAN single point with band energies (16 atoms, 108 k-points, bands at 4 k-points): 11 s on 4 vCPUs (Intel Xeon Platinum 8375C).", "Our DFT code, r²SCAN DFPT Γ-point phonons, permittivity and Born charges with their ground state (16 atoms, 50 k-points, further k-points of its own for the field's response): 5.2 min on 4 vCPUs (Intel Xeon Platinum 8175M).", "pydefect, finite-size charge corrections, 18 runs: 2 to 4 s each on 4 vCPUs, summing to 46 s.", "Our DFT code, DD-RSH-CAM single point of a supercell, 3 runs (64 atoms, 1 k-point): from 12 min to 29 min (spin-polarised) on 4 vCPUs (Intel Xeon), summing to 55 min.", "Its runs, timed or not, include those on the perfect crystal, and the semilocal search for the defect's structures."]}}